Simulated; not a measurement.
{"formula": "Sc2RuGe", "space_group": "P4/mmm", "property": "band gap", "method": {"name": "HSE06, without phonons or spin–orbit coupling", "program": "dft", "known_error": "In our tests HSE06 closed several narrow gaps, of up to 0.3 eV, and an optical one of 0.75 eV. A zero can also be false where the real crystal has a lower symmetry."}, "structure": {"cell": {"a": 4.497, "c": 3.41}, "sites": [["Sc", "2e", 0, 0.5, 0.5], ["Ru", "1a", 0, 0, 0], ["Ge", "1c", 0.5, 0.5, 0]], "relaxed_in": "r²SCAN", "starting_structure": "a calculated one from the Alexandria database"}, "values": {"band_gap_eV": 0.0}, "ground_state": {"method": "r²SCAN", "program": "dft", "energy_above_hull_meV_per_atom": 110, "band_gap_eV": 0.0, "magnetic_order": "none"}, "run_times": {"this_property": ["HSE06 single point with band energies (4 atoms, 250 k-points, bands at 13 k-points): 10 s on 16 vCPUs (Intel Xeon)."]}}